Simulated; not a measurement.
{"formula": "Zr3NiAu2Al3", "space_group": "P-62m", "property": "orbital make-up of the electronic states", "method": {"name": "r²SCAN, with Löwdin's projections of the states", "program": "our DFT code", "known_error": "In our tests on 61 crystals, our DFT code and VASP agreed within 0.05 eV on a centre and 1 point on a share nine times in ten, but another choice of orbitals often changes a share by 10 to 60% of itself, and typically moves a centre by 0.1 eV, or by 0.3 for an early metal's d and 0.7 for a metal's p."}, "notes": ["Our DFT code projects the states on free atoms' orbitals, made orthogonal by Löwdin's method, and our own script averages over energy, so counts and shares are approximate.", "A shell's centre is the mean energy of the middle 80% of its filled states, over all its element's atoms, and its marks are the means around their 10% and 90% points. Its count includes its share of the bonds, so a formally empty shell has one too.", "Energies are from the Fermi level, and states are counted down to −12 eV, or −17 for Zr 4d and Al 3p. A shell may have gaps between its marks, so its centre is a mean and needn't be a level. Weight in a distant band can pull a mark far out, and the centre too.", "Densities of states are of both spins, and are converged to about 5%, except beside narrow peaks and in dips. Those at the Fermi level are averaged over about 0.1 eV, so beside a steep edge they take in its tail.", "The rest of the states lies in shells that aren't named, such as most elements' outer s, or in no orbital, as between the atoms. Most metals' empty p shells aren't projected on, so their neighbours' counts and shares take in part of that weight.", "These states are calculated without spin–orbit coupling, which would split Au 5d."], "structure": {"cell": {"a": 6.736, "c": 4.044}, "sites": [["Zr", "3f", 0.3984, 0, 0], ["Ni", "1a", 0, 0, 0], ["Au", "2d", "1/3", "2/3", 0.5], ["Al", "3g", 0.7633, 0, 0.5]], "relaxed_in": "r²SCAN", "starting_structure": "a calculated one from the Open Quantum Materials Database"}, "values": {"filled_shells": {"Zr 4d": {"electrons_per_atom": 3.1, "centre_eV": -2.25, "lower_mark_eV": -6.1, "upper_mark_eV": -0.4}, "Ni 3d": {"electrons_per_atom": 8.8, "centre_eV": -2.55, "lower_mark_eV": -3.4, "upper_mark_eV": -1.4}, "Au 5d": {"electrons_per_atom": 9.4, "centre_eV": -5.75, "lower_mark_eV": -6.5, "upper_mark_eV": -4.5}, "Al 3p": {"electrons_per_atom": 2.5, "centre_eV": -3.24, "lower_mark_eV": -6.9, "upper_mark_eV": -0.7}}, "states_at_the_fermi_level_per_eV_per_atom": 0.35, "mean_states_per_eV_per_atom_in_ranges_from_the_fermi_level": {"−1.5 to 0 eV": 0.68, "−0.3 to 0 eV": 0.41, "0 to 0.3 eV": 0.36, "0 to 1.5 eV": 0.56}, "shares_at_the_fermi_level_percent": {"Zr 4d": 60, "Al 3p": 20, "Au 5d": 6, "Ni 3d": 5, "the rest": 10}, "states_at_the_fermi_level_per_eV_per_atom_of_its_element": {"Zr 4d": 0.62, "Ni 3d": 0.16, "Au 5d": 0.087, "Al 3p": 0.21}}, "ground_state": {"method": "r²SCAN", "program": "our DFT code", "energy_above_hull_meV_per_atom": 0, "magnetic_order": "none"}, "notes_on_the_results": {"notes": ["Within 1.5 eV of the Fermi level the density of states, per eV and atom and averaged over about 0.1 eV, is highest (1.10) at +0.80 eV. It stays above half of that from +0.58 to +1.08 eV. Within 1.5 eV of the Fermi level it is lowest (0.29) at +0.35 eV."]}, "run_times": {"this_property": ["Our DFT code, r²SCAN single point with density of states (9 atoms, 324 k-points, 1,936-point k-mesh for the density of states): 64 s on 4 vCPUs (AMD EPYC)."]}}